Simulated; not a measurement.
{"formula": "Sr3AuSi2", "space_group": "Pnma", "property": "Mössbauer parameters", "of": {"nucleus": "197Au"}, "method": {"name": "r²SCAN", "program": "dft", "known_error": "Those of linear gold(I) were 11 to 38% too small, and those of square-planar gold(III) up to 1.9 mm/s off, most of all where the measured one is near zero."}, "notes": ["Spin–orbit coupling is left out, which can move the gradients at and beside Au. In our tests it moved some heavy elements' by next to nothing, and Bi's in Bi₂Se₃ by over half.", "The line was fitted to shifts from −1.47 to +2.45 mm/s, so one outside that range may be further off."], "values": {"sites": {"Au": {"isomer_shift_mm_per_s": null, "quadrupole_splitting_mm_per_s": 5.09, "Vzz_1e21_V_per_m2": 48.0, "asymmetry": 0.04, "Vzz_axis": "at 88° to its shortest bond (to Si)"}}}, "structure": {"cell": {"a": 12.526, "b": 4.419, "c": 12.852}, "sites": [["Sr", "4c", 0.0614, 0.25, 0.1224], ["Sr", "4c", 0.2002, 0.25, 0.8046], ["Sr", "4c", 0.3826, 0.25, 0.0548], ["Au", "4c", 0.1303, 0.25, 0.3674], ["Si", "4c", 0.2993, 0.25, 0.4828], ["Si", "4c", 0.4645, 0.25, 0.8138]], "relaxed_in": "r²SCAN", "starting_structure": "a guess, made by putting other elements into a known structure and scaling its cell"}, "ground_state": {"method": "r²SCAN", "program": "dft", "energy_above_hull_meV_per_atom": 98, "magnetic_order": "none"}, "notes_on_the_results": {"notes": ["The parameters are for atoms at rest. Velocities are for the γ ray of 77.3 keV. The splitting has the sign of eQVzz, for the ground level's tabulated quadrupole moment Q of +547 mb (Stone, IAEA, INDC(NDS)-0833, 2021).", "At Au the isomer shift comes out as +4.79 mm/s.", "By Löwdin's projections in the DFT code, Au's d orbitals hold 9.57 electrons, and dxy + dx²−y² − (dxz + dyz)/2 − dz² is −0.07, with z along the axis of Vzz. These counts move charge from anions to cations, so they compare only between sites with like neighbours, and to about 0.03 electron. A positive imbalance makes Vzz more positive, but uneven p orbitals, which aren't counted, often outweigh it.", "The isomer shift is against a source in Pt, from the density at the nucleus by a straight line that is fitted to the measured shifts of 12 sites. It misses those by nearly a fifth of their range, so the shift isn't given as a value."]}, "run_times": {"this_property": ["r²SCAN single point with electric field gradients (24 atoms, 264 k-points): 5.2 min on 4 vCPUs (Intel Xeon).", "r²SCAN single point with electric field gradients on a coarser k-mesh as a check (24 atoms, 126 k-points): 1.7 min on 4 vCPUs (Intel Xeon).", "r²SCAN single point (24 atoms, 126 k-points): 22 s on 16 vCPUs (AMD EPYC).", "Together these used 34 vCPU-minutes."]}}